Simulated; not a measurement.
{"material": "amorphous Zn₅₂Ga₃₈Si₁₀ oxide", "nominal_atomic_percent": {"Ga": 16.59, "O": 56.33, "Si": 4.37, "Zn": 22.71}, "how_its_cells_were_made": "The learned potential PET-MAD-S 1.6 cooled 6 melts of about 96 atoms (starting temperature 2900 to 3300 K) at 63 to 73 K/ps, with its pressure corrected to DFT's, to 45% of their starting temperature, and then to 300 K in a few ps. VASP, in r²SCAN+rVV10 without spin, then relaxed each glass's atoms and volume at 0 K. Springs kept the hot anions from pairing. So fast a quench leaves more disorder than a real glass has, and the composition may really crystallise or unmix.", "cell": "Number 4 of 6. One cell's values scatter about the glass's.", "atoms_in_the_cell": {"Ga": 16, "O": 54, "Si": 4, "Zn": 22}, "structure": {"method": "A learned potential's quench, last relaxed in r²SCAN+rVV10 by our DFT code.", "cubic_cell_side_angstrom": 10.435, "positions_angstrom": {"Ga": [[8.96, 2.94, 2.97], [4.89, 6.43, 9.66], [1.35, 9.46, 6.08], [1.67, 3.8, 1.66], [4.97, 4.0, 5.06], [7.96, 10.12, 0.15], [4.35, 4.26, 1.7], [10.21, 5.88, 3.64], [1.66, 9.49, 10.14], [0.21, 1.09, 0.93], [7.07, 5.15, 2.75], [3.96, 8.53, 7.24], [3.64, 1.52, 6.75], [7.76, 7.9, 2.51], [5.01, 9.55, 10.0], [8.45, 2.39, 9.17]], "O": [[0.02, 4.26, 2.31], [2.2, 7.85, 6.5], [8.78, 8.95, 1.33], [6.64, 9.32, 3.42], [3.03, 3.33, 2.93], [10.02, 8.59, 6.49], [5.51, 9.3, 8.19], [4.84, 7.4, 6.1], [0.83, 7.99, 9.62], [3.47, 0.73, 2.86], [8.35, 9.11, 9.04], [7.12, 3.63, 9.31], [9.55, 5.72, 9.72], [6.26, 0.31, 0.25], [8.8, 1.34, 0.22], [6.46, 3.91, 6.1], [8.19, 6.34, 1.47], [8.73, 10.16, 4.72], [8.88, 5.06, 7.36], [3.56, 7.76, 3.43], [10.09, 3.22, 8.82], [8.11, 1.29, 7.72], [4.97, 1.76, 7.95], [0.45, 0.58, 6.68], [1.73, 2.0, 4.66], [2.82, 5.04, 1.0], [0.56, 5.24, 5.14], [1.62, 2.28, 0.63], [5.27, 7.98, 0.42], [5.44, 4.32, 3.31], [3.18, 10.18, 6.6], [8.53, 5.02, 3.91], [7.49, 8.19, 6.04], [0.51, 0.38, 9.45], [0.57, 6.91, 2.36], [1.19, 9.91, 1.46], [5.49, 5.5, 0.87], [3.34, 10.26, 10.13], [6.47, 0.68, 5.51], [3.43, 4.88, 5.65], [6.67, 6.44, 8.88], [1.15, 5.23, 8.04], [10.08, 1.51, 2.63], [4.57, 4.8, 8.69], [9.12, 7.74, 3.97], [6.37, 6.85, 3.21], [3.58, 7.49, 8.79], [2.35, 2.77, 7.25], [4.79, 2.64, 0.79], [7.34, 1.45, 3.13], [4.23, 2.22, 5.03], [1.09, 9.61, 4.24], [7.68, 3.63, 1.74], [9.15, 2.62, 4.9]], "Si": [[3.11, 1.97, 3.83], [8.89, 8.62, 5.36], [10.07, 4.83, 8.44], [7.23, 0.22, 4.15]], "Zn": [[3.2, 6.77, 5.09], [5.17, 3.06, 9.33], [0.13, 8.77, 2.66], [6.32, 0.47, 7.48], [7.04, 8.01, 7.89], [9.57, 10.18, 7.86], [6.52, 2.0, 1.47], [2.7, 9.42, 3.16], [6.71, 4.91, 7.69], [9.4, 7.76, 9.98], [4.73, 7.19, 2.07], [1.71, 7.06, 8.23], [7.39, 5.23, 0.03], [0.01, 1.02, 4.59], [10.14, 5.79, 1.08], [1.72, 3.79, 5.43], [7.57, 2.29, 5.98], [0.99, 1.8, 8.18], [5.91, 7.99, 4.74], [9.2, 4.44, 5.64], [3.01, 4.57, 7.72], [3.32, 1.34, 0.92]]}}, "density": {"method": "The volume that VASP's r²SCAN+rVV10 gave after the learned potential's quench.", "known_error": "It was 4% from the measured density (root mean square) in 45 oxide glasses and dense films.", "g_per_cm3": 5.16}, "thermal_conductivity": {"method": "Calculated by the harmonic theory of Allen and Feldman, in r²SCAN+rVV10 without spin, by our plane-wave PAW DFT code. That relaxed the cell's atoms again at its volume, to 0.003 eV/Å, and found its force constants by perturbation theory, at 500 eV and Γ. They were interpolated to 4×4×4 wavevectors, with the long-ranged forces of the Born charges. A mode's diffusivity sums its couplings to the others by the heat flux, and we gave that sum's delta function a Gaussian's standard deviation of 1.1 meV, which is four spacings of the lower half of the modes. The modes have Bose–Einstein statistics, and the structure is frozen at every temperature. Anharmonicity, the long free paths of sound waves, any electrons' heat and a film's interfaces are left out.", "known_error": "It usually reads low, and it failed its check on films. For about 55 bulk oxide glasses at room temperature, it gave a median 0.8 of the measured value, and 0.65 to 1.1 for eight in ten. About a quarter of those were measured as diffusivities, which we multiplied by our own heat capacities. For 19 oxide and nitride films the median was 0.8 too, but that range was 0.5 to 1.6, and it predicted the changes between one laboratory's films no better than assuming none. In–Zn and In–Ga–Zn oxides read 0.45 to 0.75, and no oxide of Hf or Zr could be checked. Other temperatures are nearly unchecked, and the cold values can be much lower still, as Si₃N₄'s was at 100 K.", "at_300_k_w_per_m_k": 0.774, "along_x_y_and_z_at_300_k_w_per_m_k": [0.746, 0.796, 0.78], "by_temperature_w_per_m_k": {"100 K": 0.445, "150 K": 0.581, "200 K": 0.67, "250 K": 0.731, "300 K": 0.774, "400 K": 0.826, "500 K": 0.854, "600 K": 0.871}}, "dielectric_response": {"method": "Perturbation theory in r²SCAN+rVV10 by our DFT code, on a shifted 2×2×2 mesh, with the ions' part from the harmonic modes at Γ. One soft mode can dominate that part in a cell.", "known_error": "These weren't themselves checked against measurements. In 356 oxide cells both constants were a median 2% above those of a method in VASP, whose static constant erred by about 25% against measured oxides. That one was 1.6 to 1.8 times too high for five of nine films with much La or Zr, and only 0.4 to 0.6 of the four highest measured constants, those of Nb₂O₅, SrTa₂O₆, LaLuO₃ and a bismuth borate.", "electronic_dielectric_constant": 3.63, "static_dielectric_constant": 11.5, "mean_born_charges_e": {"Ga": 2.88, "O": -1.96, "Si": 3.22, "Zn": 2.13}}, "run_times": ["r²SCAN+rVV10 relaxation, perturbation theory with a field and Allen–Feldman sums in our DFT code (96 atoms): 373 s on 16 vCPUs (AMD EPYC)."]}